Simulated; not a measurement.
{"series": "Core levels after adsorption of water and the alcohols, ROH, on bare monoclinic HfO₂(001)", "what_changes": "the group R", "about": "These values are gathered from the members' own records, and the series may have further members that aren't given here. A pair of members is compared in the methods that have both. The methods disagree on it if two put it in opposite orders, each by more than any stated margin, and it's otherwise too close to tell if one is within that margin. Signs are counted likewise. A percentage is null where the mean size is within the margin. Agreement between methods doesn't show that they're right.", "quantities": [{"quantity": "O 1s binding energy from the clean face's vacuum level, in eV", "methods_and_checks": ["Plane-wave PAW DFT in VASP 6.6.1, as the difference of total energies with and without a core hole, corrected on a surface for the hole's periodic images. Each functional takes the same structure, which r²SCAN+rVV10 in our DFT code relaxed, mostly from a learned potential's proposal. Each element's binding energies are tied to one measured line, so the functionals' agreement on their size shows little, and it's their changes between members that test them. The runs have a frozen core, and on our test molecules r²SCAN's 2p shifts of Al, Si, P and S were on average 6 to 7% larger than all-electron PySCF's, by up to 0.6 eV, and some metals' were off by as large a share or more. A small shift whose initial- and final-state parts nearly cancel can be off by a larger one. A member with unlike atoms of an element gives the sort that its note names. Unless the quantity names an element, that atom can be of another element from one member to the next, as the one that binds comes first. Outside metals each face has its own zero, its vacuum level, so a change of binding energy between faces includes that of their potentials, and spectra wouldn't show it as it stands. Members can differ in their site and coverage, and their own records have the known errors."], "members": [{"member": "H2O", "note": "1s of O in H2O, bonded to 2 H, and to 2 Hf of the surface; its sort is unchecked against measurements", "r²SCAN": 539.93, "HSE06": 539.94, "PBEsol": 539.82}, {"member": "MeOH", "note": "1s of O in MeOH, bonded to H and C, and to 2 Hf of the surface; its sort is unchecked against measurements", "r²SCAN": 539.39, "HSE06": 539.41, "PBEsol": 539.41}, {"member": "EtOH", "note": "1s of O in EtOH, bonded to H and C, and to 2 Hf of the surface; its sort is unchecked against measurements", "r²SCAN": 539.36, "HSE06": 539.38, "PBEsol": 539.36}, {"member": "iPrOH", "note": "1s of O in iPrOH, bonded to H and C, and to Hf of the surface; its sort is unchecked against measurements", "r²SCAN": 538.86, "HSE06": 538.88, "PBEsol": 538.86}], "agreement": {"margin": 0.1, "all methods": {"on_each_member's_sign": {"agree": 4, "disagree": 0}, "on_each_pair's_order": {"agree": 5, "disagree": 0, "too_close_to_tell": 1}}, "HSE06 against r²SCAN": {"on_each_member's_sign": {"agree": 4, "disagree": 0}, "on_each_pair's_order": {"agree": 5, "disagree": 0, "too_close_to_tell": 1}, "mean_difference": 0.0175, "mean_absolute_difference_as_percent_of_the_mean_size": 0.0, "mean_absolute_difference_in_changes_between_members_as_percent_of_their_mean_size": 0.9}, "PBEsol against r²SCAN": {"on_each_member's_sign": {"agree": 4, "disagree": 0}, "on_each_pair's_order": {"agree": 5, "disagree": 0, "too_close_to_tell": 1}, "mean_difference": -0.0225, "mean_absolute_difference_as_percent_of_the_mean_size": 0.0, "mean_absolute_difference_in_changes_between_members_as_percent_of_their_mean_size": 12.0}}}, {"quantity": "shift of the named atom's line from the free molecule's, in eV", "methods_and_checks": ["Plane-wave PAW DFT in VASP 6.6.1, as the difference of total energies with and without a core hole, corrected on a surface for the hole's periodic images. Each functional takes the same structure, which r²SCAN+rVV10 in our DFT code relaxed, mostly from a learned potential's proposal. Each element's binding energies are tied to one measured line, so the functionals' agreement on their size shows little, and it's their changes between members that test them. The runs have a frozen core, and on our test molecules r²SCAN's 2p shifts of Al, Si, P and S were on average 6 to 7% larger than all-electron PySCF's, by up to 0.6 eV, and some metals' were off by as large a share or more. A small shift whose initial- and final-state parts nearly cancel can be off by a larger one. A member with unlike atoms of an element gives the sort that its note names. Unless the quantity names an element, that atom can be of another element from one member to the next, as the one that binds comes first. Outside metals each face has its own zero, its vacuum level, so a change of binding energy between faces includes that of their potentials, and spectra wouldn't show it as it stands. Members can differ in their site and coverage, and their own records have the known errors."], "members": [{"member": "H2O", "note": "1s of O in H2O, bonded to 2 H, and to 2 Hf of the surface; counted from free H2O's O bonded to 2 H; its sort is unchecked against measurements", "r²SCAN": 0.03, "HSE06": 0.04, "PBEsol": -0.08}, {"member": "MeOH", "note": "1s of O in MeOH, bonded to H and C, and to 2 Hf of the surface; counted from free MeOH's O bonded to H and C; its sort is unchecked against measurements", "r²SCAN": 0.29, "HSE06": 0.31, "PBEsol": 0.23}, {"member": "EtOH", "note": "1s of O in EtOH, bonded to H and C, and to 2 Hf of the surface; counted from free EtOH's O bonded to H and C; its sort is unchecked against measurements", "r²SCAN": 0.59, "HSE06": 0.62, "PBEsol": 0.53}, {"member": "iPrOH", "note": "1s of O in iPrOH, bonded to H and C, and to Hf of the surface; counted from free iPrOH's O bonded to H and C; its sort is unchecked against measurements", "r²SCAN": 0.36, "HSE06": 0.39, "PBEsol": 0.3}], "agreement": {"margin": 0.1, "all methods": {"on_each_member's_sign": {"agree": 3, "disagree": 0, "too_close_to_tell": 1}, "on_each_pair's_order": {"agree": 5, "disagree": 0, "too_close_to_tell": 1}}, "HSE06 against r²SCAN": {"on_each_member's_sign": {"agree": 3, "disagree": 0, "too_close_to_tell": 1}, "on_each_pair's_order": {"agree": 5, "disagree": 0, "too_close_to_tell": 1}, "mean_difference": 0.0225, "mean_absolute_difference_as_percent_of_the_mean_size": 7.1, "mean_absolute_difference_in_changes_between_members_as_percent_of_their_mean_size": 4.0}, "PBEsol against r²SCAN": {"on_each_member's_sign": {"agree": 3, "disagree": 0, "too_close_to_tell": 1}, "on_each_pair's_order": {"agree": 5, "disagree": 0, "too_close_to_tell": 1}, "mean_difference": -0.0725, "mean_absolute_difference_as_percent_of_the_mean_size": 22.8, "mean_absolute_difference_in_changes_between_members_as_percent_of_their_mean_size": 8.6}}}, {"quantity": "shift from the substrate's own line, of a surface atom that the species has changed, in eV", "methods_and_checks": ["Plane-wave PAW DFT in VASP 6.6.1, as the difference of total energies with and without a core hole, corrected on a surface for the hole's periodic images. Each functional takes the same structure, which r²SCAN+rVV10 in our DFT code relaxed, mostly from a learned potential's proposal. Each element's binding energies are tied to one measured line, so the functionals' agreement on their size shows little, and it's their changes between members that test them. The runs have a frozen core, and on our test molecules r²SCAN's 2p shifts of Al, Si, P and S were on average 6 to 7% larger than all-electron PySCF's, by up to 0.6 eV, and some metals' were off by as large a share or more. A small shift whose initial- and final-state parts nearly cancel can be off by a larger one. A member with unlike atoms of an element gives the sort that its note names. Unless the quantity names an element, that atom can be of another element from one member to the next, as the one that binds comes first. Outside metals each face has its own zero, its vacuum level, so a change of binding energy between faces includes that of their potentials, and spectra wouldn't show it as it stands. Members can differ in their site and coverage, and their own records have the known errors."], "members": [{"member": "H2O", "note": "4f7/2 of surface Hf bonded to 5 O, and to O of the species; its sort is unchecked against measurements", "r²SCAN": 0.14, "HSE06": 0.16, "PBEsol": 0.15}, {"member": "MeOH", "note": "4f7/2 of surface Hf bonded to 5 O, and to O of the species; its sort is unchecked against measurements", "r²SCAN": 0.11, "HSE06": 0.13, "PBEsol": 0.12}, {"member": "EtOH", "note": "4f7/2 of surface Hf bonded to 5 O, and to O of the species; its sort is unchecked against measurements", "r²SCAN": 0.11, "HSE06": 0.13, "PBEsol": 0.11}, {"member": "iPrOH", "note": "4f7/2 of surface Hf bonded to 4 O, and to O of the species; its sort is unchecked against measurements", "r²SCAN": 0.26, "HSE06": 0.28, "PBEsol": 0.27}], "agreement": {"margin": 0.1, "all methods": {"on_each_member's_sign": {"agree": 4, "disagree": 0}, "on_each_pair's_order": {"agree": 3, "disagree": 0, "too_close_to_tell": 3}}, "HSE06 against r²SCAN": {"on_each_member's_sign": {"agree": 4, "disagree": 0}, "on_each_pair's_order": {"agree": 3, "disagree": 0, "too_close_to_tell": 3}, "mean_difference": 0.02, "mean_absolute_difference_as_percent_of_the_mean_size": 12.9, "mean_absolute_difference_in_changes_between_members_as_percent_of_their_mean_size": null}, "PBEsol against r²SCAN": {"on_each_member's_sign": {"agree": 4, "disagree": 0}, "on_each_pair's_order": {"agree": 3, "disagree": 0, "too_close_to_tell": 3}, "mean_difference": 0.0075, "mean_absolute_difference_as_percent_of_the_mean_size": 4.8, "mean_absolute_difference_in_changes_between_members_as_percent_of_their_mean_size": null}}}, {"quantity": "C 1s binding energy from the clean face's vacuum level, in eV", "methods_and_checks": ["Plane-wave PAW DFT in VASP 6.6.1, as the difference of total energies with and without a core hole, corrected on a surface for the hole's periodic images. Each functional takes the same structure, which r²SCAN+rVV10 in our DFT code relaxed, mostly from a learned potential's proposal. Each element's binding energies are tied to one measured line, so the functionals' agreement on their size shows little, and it's their changes between members that test them. The runs have a frozen core, and on our test molecules r²SCAN's 2p shifts of Al, Si, P and S were on average 6 to 7% larger than all-electron PySCF's, by up to 0.6 eV, and some metals' were off by as large a share or more. A small shift whose initial- and final-state parts nearly cancel can be off by a larger one. A member with unlike atoms of an element gives the sort that its note names. Unless the quantity names an element, that atom can be of another element from one member to the next, as the one that binds comes first. Outside metals each face has its own zero, its vacuum level, so a change of binding energy between faces includes that of their potentials, and spectra wouldn't show it as it stands. Members can differ in their site and coverage, and their own records have the known errors."], "members": [{"member": "MeOH", "note": "1s of C in MeOH, bonded to 3 H and O; its sort is unchecked against measurements", "r²SCAN": 292.52, "HSE06": 292.58, "PBEsol": 292.4}, {"member": "EtOH", "note": "1s of C in EtOH, bonded to 2 H, O and C; its sort is unchecked against measurements", "r²SCAN": 292.59, "HSE06": 292.68, "PBEsol": 292.51}, {"member": "iPrOH", "note": "1s of C in iPrOH, bonded to H, O and 2 C; its sort is unchecked against measurements", "r²SCAN": 292.69, "HSE06": 292.78, "PBEsol": 292.66}], "agreement": {"margin": 0.1, "all methods": {"on_each_member's_sign": {"agree": 3, "disagree": 0}, "on_each_pair's_order": {"agree": 1, "disagree": 0, "too_close_to_tell": 2}}, "HSE06 against r²SCAN": {"on_each_member's_sign": {"agree": 3, "disagree": 0}, "on_each_pair's_order": {"agree": 1, "disagree": 0, "too_close_to_tell": 2}, "mean_difference": 0.08, "mean_absolute_difference_as_percent_of_the_mean_size": 0.0, "mean_absolute_difference_in_changes_between_members_as_percent_of_their_mean_size": 17.6}, "PBEsol against r²SCAN": {"on_each_member's_sign": {"agree": 3, "disagree": 0}, "on_each_pair's_order": {"agree": 1, "disagree": 0, "too_close_to_tell": 2}, "mean_difference": -0.0767, "mean_absolute_difference_as_percent_of_the_mean_size": 0.0, "mean_absolute_difference_in_changes_between_members_as_percent_of_their_mean_size": 52.9}}}]}